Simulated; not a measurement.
{"formula": "CrMn3As4", "space_group": "P2/m", "property": "magnetic moments under pressure", "method": {"name": "r²SCAN, from cells of slightly less and more volume with the shape and atoms relaxed, at 0 K", "program": "dft", "known_error": "In our tests of r²SCAN on three strongly magnetic metals, the net moment's fall with pressure was within 12% of the measured one in two of them, but three times too small in YFe₂, and in 29 crystals whose d ln m/d ln V was 1 or more, another meta-GGA found no magnetic order in half, and typically differed by a factor of two in the rest."}, "notes": ["r²SCAN can give V, Cr or Mn moments that are too large, or that the real metal lacks, and may then make it far too soft. In one test, on ten metals in which a third or more of the atoms were of those elements and had at least 1 μB, three bulk moduli were 24 to 43% below the measured ones, and the rest within 18%.", "The remaining notes are on the crystal's structure and ground state.", "r²SCAN puts the magnetic metals Cr, Fe and Co too low in energy beside many of their compounds, so one that has been made can seem unstable, most of all where that element is among its competing phases.", "r²SCAN can give a metal moments that are too large, or that the real one lacks, and can choose the wrong order.", "r²SCAN's large moments on Mn made several metals' volumes over 5% too large in our tests."], "structure": {"cell": {"a": 5.807, "b": 3.726, "c": 6.43, "beta": 90.12}, "sites": [["Cr", "1a", 0, 0, 0], ["Mn", "1d", 0.5, 0, 0], ["Mn", "1f", 0, 0.5, 0.5], ["Mn", "1h", 0.5, 0.5, 0.5], ["As", "2m", 0.2449, 0, 0.667], ["As", "2n", 0.2483, 0.5, 0.1655]], "relaxed_in": "r²SCAN", "starting_structure": "a calculated one from the Open Quantum Materials Database"}, "values": {"log_moment_slope_with_log_volume": 0.87, "hydrostatic_bulk_modulus_GPa": 62.9}, "ground_state": {"method": "r²SCAN", "program": "dft", "energy_above_hull_meV_per_atom": 6, "magnetic_order": "ferromagnetic"}, "notes_on_the_results": {"notes": ["With 2% less and more volume (steps of 0.02 in ln V), and the shape and atoms relaxed, in the same magnetic order, the pressure changes by +1.31 and −1.20 GPa, which is a bulk modulus of 62.9 GPa. Each 1% of volume changes a by 0.42%, b by 0.29% and c by 0.29%, and the angles too.", "The integral of the spin density's size, which is 2.05 μB per atom, changes by −1.75% when squeezed and by +1.71% when stretched, so d ln m/d ln V is 0.87. The net moment changes by −0.237 and +0.230 μB per formula unit.", "The remaining notes are on the crystal's structure and ground state.", "The crystal's relaxation began in space group Pm with 8 atoms in the primitive cell, and ended within 0.03 Å of the higher symmetry of space group P2/m."]}, "run_times": {"this_property": ["r²SCAN relaxation in a fixed cell, 9 runs (8 atoms, 616 k-points, spin-polarised): from 29 s (1 step) to 46 s (3 steps) on 16 vCPUs, summing to 5.5 min."]}}